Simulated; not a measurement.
{"step": "Al(C2H5)2Cl* → Al(C2H5)2* + Cl*", "face": "RhAl(110)", "about": "Part of a network of reactions for the thermal atomic layer deposition of RhAl on itself. The slab was cut from the crystal at rev-vdW-DF2's lattice (a = 2.990 Å), and is 6.4 Å thick, with its lowest 50% of atoms held and Al and Rh outermost. In rev-vdW-DF2 it had the lowest surface energy of 8 endings of 5 low-index faces that aren't polar, each in its smallest cell, at chemical potentials midway between those of the film's equilibria with its two neighbouring solids. In rev-vdW-DF2's tests of this slab with Cl, CO and an adatom, a finer k-mesh than the energies' moved an energy of adsorption by up to 0.04 eV (2.3%), a wider cell (where the site was the same) by 0.009 eV (0.5%), and more held layers by 0.06 eV (3.7%), where the percentages are of those energies' mean size.", "method": "Plane-wave PAW DFT in our DFT code. rev-vdW-DF2 made the structures and vibrations, from starts that learned potentials proposed, and r²SCAN+rVV10, optB88-vdW and RPBE are single points on those structures. optB88-vdW is close kin to rev-vdW-DF2, so their agreement shows little, and RPBE has no dispersion, so it binds large fragments too weakly. A star marks what is adsorbed. Each fragment is alone in its cell on a clean face, where a film that grows is crowded and rough. Energies are electronic, with no zero-point energy unless they say so. The slab is Al32Rh32, with its lowest 32 atoms held, in a cell of 1.01 nm² by 25 Å, with a dipole correction. Its k-mesh is 2×2 shifted for structures and 3×3 for energies, which are extrapolated from a Gaussian smearing of 0.2 eV. Each energy had a search for lower electronic states. rev-vdW-DF2's also tested for a magnet, and the other methods have spin only where it found one. Wavenumbers are with the slab held still, so by the reduced mass the stretch of a bond to one of its atoms is too low, by up to about half where that atom is much the lighter. Reactants and products are each at their lowest found, and apart, from runs that aren't among those timed here. Free molecules and solids were relaxed in rev-vdW-DF2 too, in cells and meshes of their own, and each method has one cutoff for them and the slab. Atoms count as bonded within 1.22 times the sum of their covalent radii plus 0.1 Å, and hollows of different stacking aren't told apart.", "search": "The learned potential PET-MAD began 18 scans and 40 guesses with the bonds half made, and refined the lowest, which it also tried at 24 other places. Another learned potential climbed from 32 copies of the lowest tops. DFT tried 3 of the lowest paths, and a lower one may exist. Moves between sites and conformers are taken to be faster than the step. One calculator jumped between all these structures, which is the likely cause of any warning on its trajectory's energy.", "known_errors": ["Against 15 barriers of small molecules on Ru, Rh, Ir and NiAl, derived from measurements (three are those of functionals that match molecular beams, one of them RPBE), the mean absolute error was 0.41 eV (46% of the mean size) in rev-vdW-DF2, 0.50 (55%) in r²SCAN+rVV10, 0.35 (39%) in optB88-vdW and 0.16 (18%) in RPBE. On average rev-vdW-DF2 put the 7 from the gas 0.56 eV (77%) too low, the 5 splittings on the surface 0.29 eV (31%) too low and the 3 recombinations 0.28 eV (22%) too high. In rev-vdW-DF2, 29 differences between them of over 0.2 eV (0.87 on average) were 58% off, and 86% had the right sign. So rev-vdW-DF2 missed our pass mark (0.2 eV and 25%, with differences under 50% off and 85% right in sign). RPBE met it. Trends between faces are barely tested. No measured case had a halogen, a precursor or a large ligand, or was on Mo or a silicide.", "In all 26 whole reactions that were checked against tabulated enthalpies (of metal halides, carbonyls and RuO₄), all four methods put the way from the gaseous precursor to the film too far uphill, by a mean 1.6 to 1.9 eV a molecule (47% to 57% of the mean size). Their spread doesn't show this error, and how it's shared among the steps is unknown.", "A random 162 steps were searched again on PET-MAD alone, about three times as hard and from another seed. In rev-vdW-DF2 its top was over 0.1 eV lower (about 14% of a typical barrier) in 24, and that much higher in 11. Only 10 of the lower ones were converged saddles that lead to the products, and those were at most 0.5 eV lower.", "As a test of the program alone, VASP made r²SCAN+rVV10 single points on the same structures for 1099 steps of smaller fragments without spin. Its barriers differed from our DFT code's by a mean 0.004 eV (0.6% of their mean size), and by at most 0.03."], "outcome": "The top is a saddle that was converged on DFT's forces, with a negative curvature along its mode. DFT relaxations from its two sides gave the structures before and after it. Those could stop at 0.05 eV/Å, so either may be a shelf and no true minimum.", "top_above_the_reactants_eV": {"rev-vdW-DF2": 0.24, "r²SCAN+rVV10": 0.32, "optB88-vdW": 0.2, "RPBE": 0.09, "range": "0.23 eV, 108% of their mean size (0.12 eV without RPBE)"}, "top_above_the_free_molecule_eV": {"rev-vdW-DF2": -1.56, "r²SCAN+rVV10": -1.74, "optB88-vdW": -1.57, "RPBE": -0.36, "range": "1.38 eV, 106% of their mean size (0.18 eV without RPBE)", "signs": "agree"}, "reaction_energy_eV": {"rev-vdW-DF2": 0.07, "r²SCAN+rVV10": -0.02, "optB88-vdW": 0.14, "RPBE": 0.08, "range": "0.16 eV, of values near zero (0.16 eV without RPBE)", "signs": "too near zero to tell"}, "rates": {"about": "By transition-state theory, at kT/h over the highest in free energy of the top and the two sides, with no tunnelling, diffusion or count of equivalent paths. Where two fragments meet, a constant is per site, and is to be multiplied by both coverages. The adsorbate's atoms vibrate harmonically on a rigid slab, with imaginary modes and those under 50 cm⁻¹ raised to that, which understates the entropy of what is loosely bound.", "°C": [200, 300, 400], "forward": {"rev-vdW-DF2_zero_point_change_to_the_top_eV": -0.04, "rev-vdW-DF2_prefactor_over_the_top_at_300_°C_per_s": "4.7e+13", "log10_rate_constant_per_s": {"rev-vdW-DF2": [11.4, 11.9, 12.2], "r²SCAN+rVV10": [10.6, 11.2, 11.6], "optB88-vdW": [11.9, 12.2, 12.5], "RPBE": [12.6, 12.9, 13.0], "range": [2.0, 1.7, 1.4], "range_without_RPBE": [1.3, 1.0, 0.9]}}, "backward": {"rev-vdW-DF2_zero_point_change_to_the_top_eV": -0.02, "rev-vdW-DF2_prefactor_over_the_top_at_300_°C_per_s": "1.9e+13", "log10_rate_constant_per_s": {"rev-vdW-DF2": [11.7, 12.0, 12.2], "r²SCAN+rVV10": [9.8, 10.4, 10.9], "optB88-vdW": [12.8, 12.9, 13.0], "RPBE": [13.0, 13.1, 13.1], "range": [3.2, 2.7, 2.2], "range_without_RPBE": [3.0, 2.5, 2.1]}}, "from_the_gas": {"about": "Of an ideal gas that is trapped at every collision, and then either leaves or takes this step, on 15 sites a nm².", "collisions_per_site_and_s_at_10_Pa": [7400.0, 6700.0, 6200.0], "log10_chance_per_collision": {"rev-vdW-DF2": [0.0, 0.0, 0.0], "r²SCAN+rVV10": [0.0, 0.0, 0.0], "optB88-vdW": [0.0, 0.0, 0.0], "RPBE": [-1.7, -2.1, -2.4], "range": [1.7, 2.1, 2.4], "range_without_RPBE": [0.0, 0.0, 0.0]}}}, "in_rev-vdW-DF2": {"apart": {"Al(C2H5)2Cl*": "Al to 2 Al and 2 Rh; C to 1 Rh; Cl to 1 Al", "Al(C2H5)2*": "Al to 2 Al and 2 Rh; C to 1 Rh", "Cl*": "Cl to 1 Al and 2 Rh"}, "along_the_path": {"before": {"eV_against_the_top_on_the_structures_mesh": -0.06, "parting_Al1–Cl16_Å": 2.35, "bonded": "Al to 1 Al and 1 Rh; Cl to 1 Rh"}, "top": {"eV_against_the_top_on_the_structures_mesh": 0.0, "parting_Al1–Cl16_Å": 2.63, "bonded": "Al to 2 Al and 2 Rh; Cl to 1 Al and 1 Rh"}, "after": {"eV_against_the_top_on_the_structures_mesh": -0.09, "parting_Al1–Cl16_Å": 3.53, "bonded": "Al to 2 Al and 2 Rh; Cl to 1 Al and 2 Rh"}}, "at_the_top": {"bonds_to_the_slab_Å": {"Al1–Rh(s)": [2.59, 2.85], "Al1–Al(s)": [3.03, 3.1], "Cl16–Rh(s)": [2.52], "Cl16–Al(s)": [2.62]}, "own_bonds_Å": {"Al1–C2": 2.0, "C2–C5": 1.53, "Al1–C9": 2.0, "C9–C12": 1.53, "Al1–Cl16": 2.63}, "bader_charge_e": -0.03, "bader_charges_e": {"Al1": 2.05, "C2": -0.63, "C5": 0.03, "C9": -0.65, "C12": 0.03, "Cl16": -0.68}, "work_function_eV": {"clean": 5.05, "with_it": 4.97}, "d_band_centre_of_the_bonded_atoms_when_clean_eV": -1.61, "largest_move_of_a_slab_atom_Å": 0.11, "wavenumbers_cm-1": "46i 25 46 55 64 79 93 103 119 124 151 188 207 210 255 302 506 559 593 600 876 893 925 929 974 977 1141 1146 1197 1207 1355 1359 1376 1384 1431 1444 1446 1449 2882 2887 2901 2920 2921 2924 2955 2974 2976 2994", "structure_Å": "Al1 0.00 0.00 2.14; C2 0.94 -1.41 3.21; H3 1.87 -1.72 2.70; H4 0.28 -2.30 3.19; C5 1.24 -0.99 4.65; H6 0.33 -0.70 5.20; H7 1.92 -0.12 4.69; H8 1.72 -1.80 5.22; C9 -1.26 1.17 3.17; H10 -1.60 2.08 2.64; H11 -0.64 1.54 4.01; C12 -2.46 0.39 3.71; H13 -3.06 0.99 4.42; H14 -3.15 0.08 2.90; H15 -2.16 -0.53 4.24; Cl16 2.07 1.62 2.14; Al(s) -1.63 1.40 0.01; Al(s) 1.87 -1.08 -0.08; Rh(s) -0.71 -1.03 -0.13; Rh(s) 0.97 1.47 -0.11; Al(s) 3.62 1.36 0.05"}}, "notes": ["No barrier was sought between the gas and its adsorbed state."], "run_times": ["a search for a fragment's poses with the learned potential PET-MAD (80 atoms): 496 s on 16 vCPUs (AMD EPYC).", "a search for a step's saddles with the learned potential PET-MAD (80 atoms): 367 s on 16 vCPUs (Intel Xeon).", "rev-vdW-DF2 search for a saddle and its ends in our DFT code, with the learned potential PET-MAD choosing the steps (80 atoms): 665 s on 16 vCPUs (Intel Xeon).", "rev-vdW-DF2 relaxation of a slab in our DFT code (64 atoms): 21 s on 16 vCPUs (AMD EPYC).", "rev-vdW-DF2 single point on a slab in our DFT code, with a search for lower electronic states, 3 runs (64 to 80 atoms): 12 to 238 s each on 16 vCPUs (AMD EPYC).", "r²SCAN+rVV10 single point on a slab in our DFT code, with a search for lower electronic states, 2 runs (64 to 80 atoms): 72 to 212 s each on 16 vCPUs (AMD EPYC, Intel Xeon).", "optB88-vdW single point on a slab in our DFT code, with a search for lower electronic states, 2 runs (64 to 80 atoms): 21 to 34 s each on 16 vCPUs (AMD EPYC).", "RPBE single point on a slab in our DFT code, with a search for lower electronic states, 2 runs (64 to 80 atoms): 18 to 68 s each on 16 vCPUs (AMD EPYC, Intel Xeon).", "searches for saddles and their ends with a learned potential, and not DFT (80 atoms): 13 s on one shared H100.", "rev-vdW-DF2 force constants of an adsorbate by finite differences in our DFT code, 3 runs (80 atoms): 377 to 1,582 s each on 16 vCPUs (AMD EPYC, Intel Xeon)."]}